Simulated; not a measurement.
{"formula": "Li2Mo4O13", "space_group": "P-1", "property": "effective masses", "method": {"name": "r²SCAN without spin–orbit coupling or phonons, as the bare bands' conductivity masses, averaged over each edge's carriers at 300 K", "program": "The DFT code and BoltzTraP2 26.3.1"}, "notes": ["A carrier's mass is the harmonic mean over directions.", "The distance to the next band is the least at one k-point, among the states within 0.1 eV of the edge.", "Values are capped at 50 mₑ. A heavier mass is only rough, and the interpolation's noise can make it far too light.", "Coordinates of k are in the reciprocal axes of the conventional cell.", "The remaining notes are on the crystal's structure and ground state.", "The gap in r²SCAN is typically 20 to 30% too narrow, by our tests."], "caution": "Some of these results are doubtful; see the notes after them.", "structure": {"cell": {"a": 8.232, "b": 8.606, "c": 11.559, "alpha": 111.16, "beta": 94.79, "gamma": 95.72}, "sites": [["Li", "2i", 0.1966, 0.035, 0.3762], ["Li", "2i", 0.2011, 0.4808, 0.993], ["Li", "2i", 0.4033, 0.0083, 0.6266], ["Mo", "2i", 0.0832, 0.6732, 0.6387], ["Mo", "2i", 0.1271, 0.302, 0.6375], ["Mo", "2i", 0.1353, 0.8526, 0.034], ["Mo", "2i", 0.2695, 0.679, 0.3649], ["Mo", "2i", 0.4678, 0.1646, 0.9641], ["Mo", "2i", 0.4738, 0.6551, 0.6376], ["O", "1a", 0, 0, 0], ["O", "2i", 0.003, 0.3272, 0.005], ["O", "2i", 0.0504, 0.2161, 0.4164], ["O", "2i", 0.0592, 0.532, 0.3983], ["O", "2i", 0.0916, 0.813, 0.3866], ["O", "2i", 0.1097, 0.7641, 0.7967], ["O", "2i", 0.1601, 0.9359, 0.1934], ["O", "2i", 0.1606, 0.3768, 0.7958], ["O", "2i", 0.2403, 0.1376, 0.586], ["O", "2i", 0.2442, 0.4878, 0.6112], ["O", "2i", 0.2522, 0.5838, 0.2084], ["O", "2i", 0.283, 0.7619, 0.5921], ["O", "2i", 0.3147, 0.714, 0.0029], ["O", "2i", 0.3475, 1.0004, 0.0083], ["O", "2i", 0.3561, 0.3286, 0.0014], ["O", "2i", 0.3923, 0.194, 0.3817], ["O", "2i", 0.4109, 0.5358, 0.4159], ["O", "2i", 0.4112, 0.8566, 0.4044], ["O", "2i", 0.4374, 0.0777, 0.8037], ["O", "2i", 0.4835, 0.7125, 0.7946]], "relaxed_in": "r²SCAN", "starting_structure": "a calculated one from the Materials Project"}, "values": {"electron_mass_mₑ": 5.4, "electron_masses_by_direction_mₑ": {"along b": 2.1, "at 6° from a": 11, "normal to the ab plane": "over 50"}, "electron_density_of_states_mass_mₑ": 7.7, "effective_density_of_conduction_states_at_300_K_per_cm3": 5.4e+20, "conduction_bottom_at": "near k = (0.23, −0.05, 0.12)", "distance_to_the_next_conduction_band_eV": 0.05, "hole_mass_mₑ": 4.0, "hole_masses_by_direction_mₑ": {"at 7° from a": 2.4, "at 13° from b": 3.1, "normal to the ab plane": "over 50"}, "hole_density_of_states_mass_mₑ": 4.2, "effective_density_of_valence_states_at_300_K_per_cm3": 2.2e+20, "valence_top_at": "zone-boundary point k = (0, 0, 0.5)", "distance_to_the_next_valence_band_eV": 0.05}, "ground_state": {"method": "r²SCAN", "program": "dft", "energy_above_hull_meV_per_atom": 9, "magnetic_order": "none"}, "notes_on_the_results": {"notes": ["Electrons, whose edge lies at a point near k = (0.23, −0.05, 0.12): 2.14 mₑ along b, 11.2 at 6° from a and 860 normal to the ab plane, with a harmonic mean of 5.39. Their density-of-states mass, with all bands and valleys, is 7.70 mₑ. At the edge's own wavevector, the next band lies 0.13 eV higher. Among the states within 0.1 eV of the edge, that vertical distance falls to about 0.05 eV.", "Holes, whose edge lies at the zone-boundary point k = (0, 0, 0.5): 2.36 mₑ at 7° from a, 3.11 at 13° from b and 4700 normal to the ab plane, with a harmonic mean of 4.02. Their density-of-states mass, with all bands and valleys, is 4.20 mₑ. At the edge's own wavevector, the next band lies 0.17 eV lower. Among the states within 0.1 eV of the edge, that vertical distance falls to about 0.05 eV."], "on_the_method": {"known_error": "We have no test on bands as narrow as its electrons' and holes', whose masses depend strongly on the functional, and whose real carriers often hop as small polarons."}}, "run_times": {"this_property": ["r²SCAN single point with band energies, 5 runs (57 atoms, 18 k-points): from 10 s (bands at 2 k-points) to 1.8 min (bands at 320 k-points) on 16 vCPUs (AMD EPYC), summing to 5.2 min.", "BoltzTraP2, band interpolation and Boltzmann transport (57 atoms, 13 bands, 293 irreducible k-points): 6 s on 4 vCPUs (Intel Xeon).", "Together these used 83 vCPU-minutes."]}}